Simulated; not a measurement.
{"formula": "Sc4Sb2AsS", "space_group": "P2/m", "property": "orbital make-up of the electronic states", "method": {"name": "r²SCAN, with Löwdin's projections of the states", "program": "our DFT code", "known_error": "In our tests on 61 crystals, our DFT code and VASP agreed within 0.05 eV on a centre and 1 point on a share nine times in ten, but another choice of orbitals often changes a share by 10 to 60% of itself, and typically moves a centre by 0.1 eV, or by 0.3 for an early metal's d and 0.7 for a metal's p."}, "notes": ["Our DFT code projects the states on free atoms' orbitals, made orthogonal by Löwdin's method, and our own script averages over energy, so counts and shares are approximate.", "A shell's centre is the mean energy of the middle 80% of its filled states, over all its element's atoms, and its marks are the means around their 10% and 90% points. Its count includes its share of the bonds, so a formally empty shell has one too.", "Energies are from the Fermi level, and states are counted down to −17 eV. A shell may have gaps between its marks, so its centre is a mean and needn't be a level. Weight in a distant band can pull a mark far out, and the centre too.", "Densities of states are of both spins, and are converged to about 5%, except beside narrow peaks and in dips. Those at the Fermi level are averaged over about 0.1 eV, so beside a steep edge they take in its tail.", "The rest of the states lies in shells that aren't named, such as most elements' outer s, or in no orbital, as between the atoms. Most metals' empty p shells aren't projected on, so their neighbours' counts and shares take in part of that weight.", "The d shell of Sc is wide enough to take in part of the neighbours' states, so its weight in the filled states and at the Fermi level can be too high.", "These states are calculated without spin–orbit coupling, which would split Sb 5p."], "structure": {"cell": {"a": 6.836, "b": 3.951, "c": 6.942, "beta": 109.17}, "sites": [["Sc", "2m", 0.2434, 0, 0.728], ["Sc", "2n", 0.2573, 0.5, 0.2719], ["Sb", "1a", 0, 0, 0], ["Sb", "1e", 0.5, 0.5, 0], ["As", "1f", 0, 0.5, 0.5], ["S", "1g", 0.5, 0, 0.5]], "relaxed_in": "r²SCAN", "starting_structure": "a calculated one from the Alexandria database"}, "values": {"filled_shells": {"Sc 3d": {"electrons_per_atom": 1.8, "centre_eV": -2.87, "lower_mark_eV": null, "upper_mark_eV": -0.6}, "Sb 5s": {"electrons_per_atom": 1.6, "centre_eV": -9.74, "lower_mark_eV": -10.4, "upper_mark_eV": -8.3}, "Sb 5p": {"electrons_per_atom": 4.0, "centre_eV": -2.82, "lower_mark_eV": -4.7, "upper_mark_eV": -1.4}, "As 4s": {"electrons_per_atom": 1.6, "centre_eV": -11.52, "lower_mark_eV": -11.8, "upper_mark_eV": -10.3}, "As 4p": {"electrons_per_atom": 4.1, "centre_eV": -3.34, "lower_mark_eV": -4.9, "upper_mark_eV": -2.0}, "S 3p": {"electrons_per_atom": 4.8, "centre_eV": -5.17, "lower_mark_eV": -5.9, "upper_mark_eV": -3.5}}, "states_at_the_fermi_level_per_eV_per_atom": 0.29, "mean_states_per_eV_per_atom_in_ranges_from_the_fermi_level": {"−1.5 to 0 eV": 0.24, "−0.3 to 0 eV": 0.25, "0 to 0.3 eV": 0.43, "0 to 1.5 eV": 0.78}, "shares_at_the_fermi_level_percent": {"Sc 3d": 81, "Sb 5p": 8, "As 4p": 2, "S 3p": 2, "the rest": 6}, "states_at_the_fermi_level_per_eV_per_atom_of_its_element": {"Sc 3d": 0.48, "Sb 5s": 0.002, "Sb 5p": 0.097, "As 4s": 0.003, "As 4p": 0.056, "S 3p": 0.039}}, "ground_state": {"method": "r²SCAN", "program": "our DFT code", "energy_above_hull_meV_per_atom": 44, "magnetic_order": "none"}, "notes_on_the_results": {"notes": ["Part of Sc 3d lies far down, among the s bands, which pull its lower mark down to −7.5 eV, so that isn't given as a value.", "Within 1.5 eV of the Fermi level the density of states, per eV and atom and averaged over about 0.1 eV, is highest (1.67) at the upper end of that range. Within 1.5 eV of the Fermi level it is lowest (0.14) at −0.60 eV."]}, "run_times": {"this_property": ["Our DFT code, r²SCAN single point with density of states (8 atoms, 324 k-points, 1,700-point k-mesh for the density of states): 32 s on 16 vCPUs (AMD EPYC)."]}}